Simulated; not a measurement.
{"formula": "Co7Ga", "space_group": "Fm-3m", "property": "surface energy and work function", "of": {"face": "(1 1 0)", "termination": "half a plane of Co, with Co3Ga at 1.26 Å beneath it as cut"}, "method": {"name": "r²SCAN on a slab", "program": "dft", "known_error": "In our r²SCAN tests on four faces of Fe and Ni, work functions were 0.25 to 1.0 eV too low, and Fe's mean surface energy matched measurement; other magnets' are untested."}, "notes": ["The slab was started in the crystal's magnetic order, and no other was tried at the face.", "The surface stress is rough: in our test on one face of a metal, it went from 0.8 to 1.9 N/m with the mesh and the thickness.", "The moments are sizes, for each element's outermost atoms, however deep those lie. Each is within a sphere whose radius is about 0.4 of its atom's shortest bond, so a change in that bond at the face changes the value by that alone.", "The cut leaves half of one plane on each side, and a face that ends in a whole plane can have very different values.", "The cut breaks 50.5 Co–Co (2.51 Å) and 16.8 Co–Ga (2.51 Å) bonds per nm², for the two new faces together.", "The slab is bare and stoichiometric. A learned potential (PET-OMat) chose its cut and starting positions, from which r²SCAN relaxed it. A reconstruction may have been missed, and no other thickness was tried.", "The remaining notes are on the crystal's structure and ground state.", "r²SCAN puts the magnetic metals Cr, Fe and Co too low in energy beside many of their compounds, so one that has been made can seem unstable, most of all where that element is among its competing phases.", "r²SCAN can give a metal moments that are too large, or that the real one lacks, and can choose the wrong order."], "structure": {"cell": {"a": 7.099}, "sites": [["Co", "4a", 0, 0, 0], ["Co", "24d", 0, 0.25, 0.25], ["Ga", "4b", 0.5, 0.5, 0.5]], "relaxed_in": "r²SCAN", "starting_structure": "a guess, made by putting other elements into a known structure and scaling its cell", "slab": {"atoms": 40, "thickness_A": 12.5, "surface_cell": {"a": 5.02, "b": 7.1, "gamma": 90.0}}}, "values": {"surface_energy_J_per_m2": 2.41, "work_function_eV": 4.53, "tensile_surface_stress_averaged_over_directions_N_per_m": 2.5, "outer_atoms_move_out_from_slab_middle_A": {"Co": -0.26}, "moment_within_spheres_of_topmost_atoms_μB": {"Co": 2.01}, "their_moment_within_spheres_in_the_crystal_μB": {"Co": 1.79}}, "ground_state": {"method": "r²SCAN", "program": "dft", "energy_above_hull_meV_per_atom": 50, "magnetic_order": "ferromagnetic"}, "notes_on_the_results": {"notes": ["Another cut of this face gives 2.39 J/m², as the mean of its two sides."]}, "run_times": {"this_property": ["The learned potential PET-OMat, first guess at the structure, which DFT may not use (8 atoms): 6 s on 4 vCPUs (Intel Xeon).", "The learned potential PET-OMat, screening and relaxations of candidate slabs, 3 runs (at most 96 atoms): from 32 s (1 face) to 65 s (7 faces) on 16 vCPUs (AMD EPYC), summing to 2.3 min.", "r²SCAN relaxation in a fixed cell, 4 runs (spin-polarised, cell with vacuum): from 51 s (24 atoms, 64 k-points, 4 steps) to 3.2 min (40 atoms, 48 k-points, 5 steps) on 16 vCPUs, summing to 8.4 min.", "r²SCAN single point, 4 runs (spin-polarised, cell with vacuum): from 47 s (24 atoms, 121 k-points) to 3.2 min (40 atoms, 88 k-points) on 16 vCPUs (AMD EPYC), summing to 7.6 min.", "r²SCAN single point, 3 runs (8 atoms, spin-polarised): from 3.4 min (1,936 k-points) to 6.7 min (2,288 k-points) on 4 vCPUs (Intel Xeon), summing to 14 min.", "Together these used 5.8 vCPU-hours.", "These runs were for 4 cuts of its faces together."]}}